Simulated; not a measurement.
{"formula": "SrAg(SeO3)2", "space_group": "C2/c", "property": "Bader charges", "method": {"name": "r²SCAN, with Bader's analysis of the density", "program": "our DFT code", "known_error": "In our tests on over 100 crystals, our DFT code's and VASP's mean charges of an element differed by 0.01 e in the median, and by about 0.3 e at most, in perchlorates, where our DFT code's match a calculation with all the electrons."}, "notes": ["Sites are numbered by element in the order of the structure's list, and are given only where an element's atoms differ by 0.05 e or more.", "A Bader charge is not an oxidation state: in a salt it's usually smaller, and in an alloy it also counts how the atoms share the space.", "Our own script averages the atoms' charges, and gives any maximum of the density on a bond between two like atoms of a non-metal or metalloid to those atoms.", "The remaining notes are on the crystal's structure and ground state.", "r²SCAN can choose the wrong magnetic order, or give one to a crystal that really has none."], "caution": "The crystal's structure or ground state is in some doubt; see the notes after the results.", "structure": {"cell": {"a": 7.961, "b": 5.351, "c": 15.417, "beta": 90.88}, "sites": [["Ag", "4a", 0, 0, 0], ["Sr", "4e", 0, 0.0598, 0.25], ["Se", "8f", 0.1372, 0.4977, 0.1019], ["O", "8f", 0.0367, 0.2206, 0.614], ["O", "8f", 0.0336, 0.299, 0.4087], ["O", "8f", 0.1964, 0.4362, 0.204]], "relaxed_in": "r²SCAN", "starting_structure": "a calculated one from the Open Quantum Materials Database"}, "values": {"mean_charges_e": {"Ag": 0.98, "Sr": 1.71, "Se": 2.02, "O": -1.12}, "charges_of_unlike_sites_e": {"O1": -1.1, "O2": -1.09, "O3": -1.17}, "mean_basin_volumes_Å3": {"Ag": 18.2, "Sr": 17.4, "Se": 15.6, "O": 16.2}}, "ground_state": {"method": "r²SCAN", "program": "our DFT code", "energy_above_hull_meV_per_atom": 58, "magnetic_order": "antiferromagnetic"}, "notes_on_the_results": {"notes": ["The remaining notes are on the crystal's structure and ground state.", "Without a U, the gap in r²SCAN of a compound with moments on an open d shell can be several times too narrow."]}, "run_times": {"this_property": ["Our DFT code, r²SCAN single point with Bader charges (40 atoms, 64 k-points, spin-polarised): 80 s on 16 vCPUs (AMD EPYC)."]}}